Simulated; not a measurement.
{"formula": "PtCu4Au2", "space_group": "I4/mmm", "property": "optical response and colour of a metal", "method": {"name": "r²SCAN", "program": "dft", "known_error": "In our tests on 21 metals, its reflectance near 633 nm missed the measured one by 4 percentage points in the median, but by 19 to 28 in copper, TiN and AuAl₂, and in an earlier test by 38 in VN."}, "notes": ["The spectrum is that of independent particles, without local fields or spin–orbit coupling. The free electrons' damping isn't calculated, but taken as 0.1 eV. The transitions between bands are smeared by 0.1 eV, and their lifetimes, which would smooth peaks and dips, are left out.", "A reflectance is a flat surface's at normal incidence, and the colour is that of its mirror reflection in daylight. They and ε are means over polarisations. The film is free-standing and has that mean ε, and the sunlight is AM1.5G. The sphere is far smaller than the wavelength, and a value for a range is a mean over photon energy.", "r²SCAN puts the filled d bands of Cu and Au too high, so any transitions from them begin too low, in a true metal by some tenths of an eV.", "The lowest plasmon is taken as the first energy at which ε₁ rises through zero with an ε₂ under 2, or under 5 if that zero is sharp."], "structure": {"cell": {"a": 5.465, "c": 7.118}, "sites": [["Pt", "2a", 0, 0, 0], ["Cu", "8f", 0.25, 0.25, 0.25], ["Au", "4c", 0, 0.5, 0]], "relaxed_in": "r²SCAN", "starting_structure": "a calculated one from the Alexandria database"}, "values": {"unscreened_plasma_energy_of_free_electrons_eV": 5.75, "least_unscreened_plasma_energy_over_polarisations_eV": 5.63, "polarisation_of_plasmon_and_onset": "none, as they are those of the mean ε", "lowest_plasmon_eV": null, "interband_onset_eV": null, "reflectance_percent": {"450 nm": 59, "550 nm": 59, "633 nm": 64, "650 nm": 65}, "permittivity_at_633_nm": {"ε1": -9.7, "ε2": 15}, "interband_ε2": {"0.5 eV": 88, "0.75 eV": 59, "1 eV": 29, "1.25 eV": 26, "1.5 eV": 20, "2 eV": 14, "3 eV": 8.0, "5 eV": 5.5}, "plasmonic_quality_−ε1/ε2_at_633_nm": 0.63, "colour_CIELAB": {"L*": 82, "a*": 3, "b*": 2, "C*": 3}, "sunlight_absorbed_by_an_opaque_piece_percent": 32, "daylight_through_a_10_nm_film_percent": 30, "width_of_hyperbolic_range_eV": 0.0, "absorption_of_a_small_sphere_in_water_um2_per_um3": {"400 to 700 nm": 22, "700 to 1350 nm": 4.5}, "mean_interband_ε2_from_800_to_2500_nm": 40}, "ground_state": {"method": "r²SCAN", "program": "dft", "energy_above_hull_meV_per_atom": 91, "magnetic_order": "none"}, "notes_on_the_results": {"notes": ["The free electrons' plasma energy is 5.75 eV (5.6 across c and 6.0 along c). The mean ε₁ first rises through zero at 8.73 eV, but with an ε₂ of 2.7 that is too damped to count as a plasmon. With such a loss a zero counts only if its width is under a fifth of its energy, and this one's width is more than that energy. The mean ε has no plasmon up to 24 eV.", "Up to 8 eV, the mean ε₂ of the transitions between bands has a local peak of 91 at 0.5 eV. It is already over 1 at 0.3 eV, the lowest energy that is looked at, so no onset is given.", "At 633 nm, depending on the polarisation, it reflects 63% across c and 67% along c, a contrast of 4 points.", "The absorption of a small sphere of it in water has no strong, clear peak between 0.5 and 5 eV, but rises to 81 μm² per μm³ by 5 eV. The sphere's plasmon needs ε₁ near −3.5 and a small ε₂."]}, "run_times": {"this_property": ["r²SCAN single point with independent-particle optics (7 atoms, 8×8×8 k-mesh, 105 bands, k·p interpolation between the k-points): 2.1 min on 4 vCPUs (Intel Xeon)."]}}